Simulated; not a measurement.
{"formula": "Nb6RhPt", "space_group": "Pm-3", "property": "Bader charges", "method": {"name": "r²SCAN, with Bader's analysis of the density", "program": "our DFT code", "known_error": "In our tests on over 100 crystals, our DFT code's and VASP's mean charges of an element differed by 0.01 e in the median, and by about 0.3 e at most, in perchlorates, where our DFT code's match a calculation with all the electrons."}, "notes": ["A Bader charge is not an oxidation state: in a salt it's usually smaller, and in an alloy it also counts how the atoms share the space.", "Our own script averages the atoms' charges, and gives any maximum of the density on a bond between two like atoms of a non-metal or metalloid to those atoms.", "Electrons between the atoms, as in an electride, count as an atom's unless the density has a maximum there.", "The values leave out spin–orbit coupling."], "structure": {"cell": {"a": 5.16}, "sites": [["Nb", "6f", 0.2489, 0, 0.5], ["Rh", "1a", 0, 0, 0], ["Pt", "1b", 0.5, 0.5, 0.5]], "relaxed_in": "r²SCAN", "starting_structure": "a calculated one from the Open Quantum Materials Database"}, "values": {"mean_charges_e": {"Nb": 0.66, "Rh": -1.79, "Pt": -2.14}, "mean_basin_volumes_Å3": {"Nb": 15.4, "Rh": 21.4, "Pt": 23.3}}, "ground_state": {"method": "r²SCAN", "program": "our DFT code", "energy_above_hull_meV_per_atom": 0, "magnetic_order": "none"}, "run_times": {"this_property": ["Our DFT code, r²SCAN single point with Bader charges (8 atoms, 686 k-points): 18 s on 4 vCPUs (AMD EPYC)."]}}